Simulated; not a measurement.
{"formula": "C6H4N6O8Pb3", "space_group": "C2/c", "property": "electric field gradients and quadrupole couplings", "method": {"name": "r²SCAN+rVV10", "program": "dft", "known_error": "In our tests on 74 crystals, 83 quadrupole couplings of various elements lay typically 10% from the measured ones, and within 25% four times in five, though small ones can be far off."}, "notes": ["The gradients are for atoms at rest. Vzz is the tensor's principal value of largest size. A coupling is the size of eQVzz/h, for the isotope's tabulated quadrupole moment Q (Stone, IAEA, INDC(NDS)-0833, 2021). A site's number counts its element's sites in the structure's order.", "Spin–orbit coupling is left out, which can move the gradients at and beside Pb. In our tests it moved some heavy elements' by next to nothing, and Bi's in Bi₂Se₃ by over half.", "We haven't compared a gradient at Pb1 and Pb2 with measurement, so the known error doesn't cover it.", "Our tests had no ²H, and no ¹⁴N in a molecule. Where water or a CH₃, NH₃ or NH₄ group turns, a measured coupling is an average, and can be far smaller.", "The remaining notes are on the crystal's structure and ground state.", "The gap in r²SCAN+rVV10 is typically 20 to 30% too narrow, by our tests.", "With spin–orbit coupling a gap in r²SCAN+rVV10 is usually too narrow, so it needn't be nearer the real one than the gap without."], "caution": "Some of these results are doubtful; see the notes after them.", "values": {"sites": {"Pb1": {"Vzz_1e21_V_per_m2": -14.8, "asymmetry": 0.52}, "Pb2": {"Vzz_1e21_V_per_m2": -32.7, "asymmetry": 0.28}, "C1": {"Vzz_1e21_V_per_m2": 2.82, "asymmetry": 0.6}, "C2": {"Vzz_1e21_V_per_m2": 2.72, "asymmetry": 0.5}, "C3": {"Vzz_1e21_V_per_m2": 3.04, "asymmetry": 0.24}, "O1": {"Vzz_1e21_V_per_m2": 9.98, "asymmetry": 0.18, "isotope": "17O", "quadrupole_coupling_size_MHz": 6.18, "highest_NQR_line_MHz": 1.84}, "O2": {"Vzz_1e21_V_per_m2": -12.6, "asymmetry": 0.77, "isotope": "17O", "quadrupole_coupling_size_MHz": 7.79, "highest_NQR_line_MHz": 2.14}, "O3": {"Vzz_1e21_V_per_m2": -12.7, "asymmetry": 0.79, "isotope": "17O", "quadrupole_coupling_size_MHz": 7.89, "highest_NQR_line_MHz": 2.16}, "O4": {"Vzz_1e21_V_per_m2": -12.1, "asymmetry": 0.79, "isotope": "17O", "quadrupole_coupling_size_MHz": 7.52, "highest_NQR_line_MHz": 2.06}, "N1": {"Vzz_1e21_V_per_m2": 5.52, "asymmetry": 0.81, "Vzz_axis": "at 31° to its shortest bond (to C)", "isotope": "14N", "quadrupole_coupling_size_MHz": 2.73, "highest_NQR_line_MHz": 2.6}, "N2": {"Vzz_1e21_V_per_m2": 5.28, "asymmetry": 0.41, "Vzz_axis": "at 30° to its shortest bond (to C)", "isotope": "14N", "quadrupole_coupling_size_MHz": 2.61, "highest_NQR_line_MHz": 2.22}, "N3": {"Vzz_1e21_V_per_m2": -6.07, "asymmetry": 0.45, "Vzz_axis": "at 88° to the line to its nearest atom, an H", "isotope": "14N", "quadrupole_coupling_size_MHz": 3.0, "highest_NQR_line_MHz": 2.58}, "H1": {"Vzz_1e21_V_per_m2": 4.05, "asymmetry": 0.01, "isotope": "2H", "quadrupole_coupling_size_MHz": 0.28, "highest_NQR_line_MHz": 0.211}, "H2": {"Vzz_1e21_V_per_m2": 2.66, "asymmetry": 0.18, "isotope": "2H", "quadrupole_coupling_size_MHz": 0.184, "highest_NQR_line_MHz": 0.147}}}, "structure": {"cell": {"a": 16.641, "b": 6.478, "c": 12.402, "beta": 117.24}, "sites": [["Pb", "4e", 0, 0.2092, 0.25], ["Pb", "8f", 0.0625, 0.293, 0.6114], ["C", "8f", 0.1706, 0.0042, 0.9648], ["C", "8f", 0.167, 0.4961, 0.9409], ["C", "8f", 0.2467, 0.1022, 0.3577], ["O", "8f", 0.0413, 0.3465, 0.0955], ["O", "8f", 0.1003, 0.0255, 0.9772], ["O", "8f", 0.0936, 0.4634, 0.8472], ["O", "8f", 0.2468, 0.1816, 0.2651], ["N", "8f", 0.1679, 0.0585, 0.36], ["N", "8f", 0.1709, 0.4299, 0.544], ["N", "8f", 0.2531, 0.0419, 0.0625], ["H", "8f", 0.0972, 0.2781, 0.1096], ["H", "8f", 0.2539, 0.0854, 0.143]], "relaxed_in": "r²SCAN+rVV10", "starting_structure": "a measured one from the Crystallography Open Database"}, "ground_state": {"method": "r²SCAN+rVV10", "program": "dft", "energy_above_hull_meV_per_atom": 9, "magnetic_order": "none"}, "notes_on_the_results": {"notes": ["By Löwdin's projections, N1's p orbital along the axis of Vzz holds 1.12 electrons, and the two across it 1.46 each on average; N2's p orbital along the axis of Vzz holds 1.14 electrons, and the two across it 1.46 each on average; N3's p orbital along the axis of Vzz holds 1.57 electrons, and the two across it 1.26 each on average. These counts move charge from anions to cations, so they compare only between sites with like neighbours, and to about 0.03 electron. In our tests such counts followed large changes of a gradient, but not always those of about 10%.", "Where the asymmetry is near 1, Vzz's sign and axis say little.", "The remaining notes are on the crystal's structure and ground state.", "The ground state's band edges weren't searched for again with spin–orbit coupling, so its gap with that may be too wide."]}, "run_times": {"this_property": ["r²SCAN+rVV10 single point with electric field gradients (54 atoms, 72 k-points): 25 s on 16 vCPUs (AMD EPYC).", "r²SCAN+rVV10 single point (54 atoms, 72 k-points): 42 s on 16 vCPUs (AMD EPYC).", "Together these used 18 vCPU-minutes."]}}